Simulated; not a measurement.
{"formula": "Mg2Si2As3P", "space_group": "C2", "property": "surface energy and band edges", "of": {"face": "(3 0 -1)", "termination": "As, with Mg2Si2AsP at 0.14 Å beneath it as cut"}, "method": {"name": "r²SCAN on a slab, with HSE06 for the band edges that are marked so", "program": "dft", "known_error": "In our tests on ten faces, ionisation energies were on average 0.4 eV off in HSE06 and 0.8 in r²SCAN, and up to 1.1 and 1.7 too low (MgO), and seven faces' affinities 0.3 and 0.4 eV off on average, and up to 0.9 and 1.2; the surface energy is untested."}, "notes": ["The band edges are the crystal's own, and leave out the face's states in the gap.", "The cut breaks 4.3 Mg–As (2.61 to 2.63 Å), 2.1 Si–As (2.35 Å) and 2.1 Si–P (2.26 Å) bonds per nm², for the two new faces together.", "The slab is bare and stoichiometric. A learned potential (PET-OMat) chose its cut and starting positions, from which r²SCAN relaxed it, with its middle held. A reconstruction may have been missed.", "The remaining notes are on the crystal's structure and ground state.", "The gap in r²SCAN is typically 20 to 30% too narrow, by our tests."], "structure": {"cell": {"a": 12.021, "b": 5.885, "c": 5.848, "beta": 118.53}, "sites": [["Mg", "4c", 0.1212, 0, 0.8647], ["Si", "4c", 0.123, 0.4879, 0.3784], ["As", "2a", 0, 0.7034, 0], ["As", "4c", 0.2501, 0.7409, 0.7149], ["P", "2b", 0, 0.2853, 0.5]], "relaxed_in": "r²SCAN", "starting_structure": "a calculated one from the Open Quantum Materials Database", "slab": {"atoms": 72, "thickness_A": 17.5, "surface_cell": {"a": 5.88, "b": 15.84, "gamma": 90.0}}}, "values": {"surface_energy_J_per_m2": 0.79, "ionisation_energy_eV": 5.51, "electron_affinity_eV": 3.99, "ionisation_energy_hse06_eV": 5.72, "electron_affinity_hse06_eV": 3.88, "gap_at_face_eV": 0.91, "filled_surface_states_above_valence_top_eV": 0.16, "empty_surface_states_below_conduction_bottom_eV": 0.45, "tensile_surface_stress_averaged_over_directions_N_per_m": 0.5, "outer_atoms_move_out_from_slab_middle_A": {"As": 0.3}}, "ground_state": {"method": "r²SCAN", "program": "dft", "energy_above_hull_meV_per_atom": 2, "magnetic_order": "none"}, "run_times": {"this_property": ["The learned potential PET-OMat, first guess at the structure, which DFT may not use (8 atoms): 10 s on 4 vCPUs (AMD EPYC).", "The learned potential PET-OMat, screening and relaxations of candidate slabs, 4 runs (at most 128 atoms): from 51 s (1 face) to 5.9 min (15 faces) on 16 vCPUs (AMD EPYC), summing to 8.8 min.", "r²SCAN relaxation in a fixed cell, 6 runs (cell with vacuum): from 35 s (48 atoms, 6 k-points, 5 steps) to 1.9 min (72 atoms, 8 k-points, 6 steps) on 16 vCPUs (AMD EPYC), summing to 6.1 min.", "r²SCAN single point, 19 runs: from 14 s (16 atoms, 105 k-points) to 3.4 min (64 atoms, 54 k-points, cell with vacuum) on 16 vCPUs (AMD EPYC), summing to 17 min.", "r²SCAN single point, 4 runs: from 9 s (8 atoms, 60 k-points) to 22 s (8 atoms, 180 k-points) on 4 vCPUs (AMD EPYC), summing to 57 s.", "r²SCAN single point with band energies, 3 runs (cell with vacuum): from 97 s (64 atoms, 6 k-points, bands at 17 k-points) to 2.2 min (72 atoms, 10 k-points, bands at 18 k-points) on 16 vCPUs (AMD EPYC), summing to 5.6 min.", "r²SCAN single point with band energies, 2 runs (8 atoms, bands at 1 k-point): 10 s (42 k-points) and 11 s (60 k-points) on 4 vCPUs (AMD EPYC).", "HSE06 single point with band energies (8 atoms, 60 k-points, bands at 4 k-points): 22 s on 16 vCPUs (AMD EPYC).", "HSE06 single point, 3 runs (48 atoms, cell with vacuum): from 10 min (4 k-points) to 1.8 h (6 k-points) on 16 vCPUs (AMD EPYC), summing to 3.7 h.", "Together these used 69 vCPU-hours.", "These runs were for 5 cuts of its faces together."]}}